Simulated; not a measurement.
{"formula": "Mo2Fe", "space_group": "I4/mcm", "property": "orbital make-up of the electronic states", "method": {"name": "r²SCAN, with Löwdin's projections of the states", "program": "our DFT code", "known_error": "In our tests on 61 crystals, our DFT code and VASP agreed within 0.05 eV on a centre and 1 point on a share nine times in ten, but another choice of orbitals often changes a share by 10 to 60% of itself, and typically moves a centre by 0.1 eV, or by 0.3 for an early metal's d and 0.7 for a metal's p."}, "notes": ["Our DFT code projects the states on free atoms' orbitals, made orthogonal by Löwdin's method, and our own script averages over energy, so counts and shares are approximate.", "A shell's centre is the mean energy of the middle 80% of its filled states, over all its element's atoms, and its marks are the means around their 10% and 90% points. Its count includes its share of the bonds, so a formally empty shell has one too.", "Energies are from the Fermi level, and states are counted down to −12 eV, or −17 for Mo 4d. A shell may have gaps between its marks, so its centre is a mean and needn't be a level. Weight in a distant band can pull a mark far out, and the centre too.", "Densities of states are of both spins, and are converged to about 5%, except beside narrow peaks and in dips. Those at the Fermi level are averaged over about 0.1 eV, so beside a steep edge they take in its tail.", "The rest of the states lies in shells that aren't named, such as most elements' outer s, or in no orbital, as between the atoms. Most metals' empty p shells aren't projected on, so their neighbours' counts and shares take in part of that weight.", "The remaining notes are on the crystal's structure and ground state.", "r²SCAN puts the magnetic metals Cr, Fe and Co too low in energy beside many of their compounds, so one that has been made can seem unstable, most of all where that element is among its competing phases.", "r²SCAN can give a metal moments that are too large, or that the real one lacks, and can choose the wrong order."], "caution": "The crystal's structure or ground state is in some doubt; see the notes after the results.", "values": {"filled_shells": {"Mo 4d": {"electrons_per_atom": 5.2, "centre_eV": -2.46, "lower_mark_eV": -4.5, "upper_mark_eV": -0.5}, "Fe 3d": {"electrons_per_atom": 6.8, "centre_eV": -2.34, "lower_mark_eV": -4.2, "upper_mark_eV": -0.5}}, "states_at_the_fermi_level_per_eV_per_atom": 1.08, "mean_states_per_eV_per_atom_in_ranges_from_the_fermi_level": {"−1.5 to 0 eV": 1.29, "−0.3 to 0 eV": 1.15, "0 to 0.3 eV": 0.82, "0 to 1.5 eV": 0.79}, "shares_at_the_fermi_level_percent": {"Mo 4d": 60, "Fe 3d": 28, "the rest": 11}, "states_at_the_fermi_level_per_eV_per_atom_of_its_element": {"Mo 4d": 0.98, "Fe 3d": 0.92}}, "structure": {"cell": {"a": 5.898, "c": 4.866}, "sites": [["Mo", "8h", 0.1573, 0.6573, 0], ["Fe", "4a", 0, 0, 0.25]], "relaxed_in": "r²SCAN", "starting_structure": "a calculated one from the Alexandria database"}, "ground_state": {"method": "r²SCAN", "program": "our DFT code", "energy_above_hull_meV_per_atom": 265, "magnetic_order": "antiferromagnetic"}, "notes_on_the_results": {"notes": ["Within 1.5 eV of the Fermi level the density of states, per eV and atom and averaged over about 0.1 eV, is highest (1.54) at −0.45 eV. Within 1.5 eV of the Fermi level it is lowest (0.60) at +0.95 eV.", "The remaining notes are on the crystal's structure and ground state.", "Another structure of this formula, one built by analogy with a form of Mo₂Ru, in space group P4_2/mnm, lies 170 meV per atom below the crystal."]}, "run_times": {"this_property": ["Our DFT code, r²SCAN single point with density of states (12 atoms, 252 k-points, 1,694-point k-mesh for the density of states, spin-polarised): 79 s on 16 vCPUs (Intel Xeon)."]}}